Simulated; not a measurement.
{"formula": "Cu3Sn", "space_group": "Cmcm", "property": "relaxed structure and ground state", "method": {"name": "PBE0", "program": "dft", "in_general": "The crystal is relaxed with density functional theory in a plane-wave PAW code, using PBE0, a hybrid functional with a quarter of exact exchange, with spin. DFT starts from a learned potential's guess (PET-MAD or PET-OMat) where that lies near the starting structure, and from the starting structure too where the guess goes far. A few collinear magnetic orders are tried wherever a moment survives, and the relaxation keeps the starting symmetry unless such an order lowers it. All this is at 0 K, for perfectly ordered crystals, without zero-point energy, spin–orbit coupling, a Hubbard U or long-range dispersion forces. Here r²SCAN relaxes each crystal first and searches its magnetic orders. PBE0 then relaxes it again on a coarser k-mesh, and its energy is corrected to the usual mesh by the change that r²SCAN shows between the two. In HSE06, where we tested it, that leaves an error of about 2 meV per atom in an insulator, and up to 20 in a metal. Where both functionals give a crystal no moments and a gap of over 0.15 eV, and r²SCAN shows that the coarser mesh displaces its structure, that is corrected in the same way."}, "notes": ["PBE0 began from r²SCAN's result, and ran on a coarser k-mesh. Its energy is corrected to the usual mesh by the change that r²SCAN shows between the two, which in a metal leaves it uncertain by 5 to 20 meV per atom."], "values": {"volume_Å3_per_atom": 14.33, "density_g_per_cm3": 8.96, "formation_energy_eV_per_atom": -0.059, "band_gap_eV": 0.0, "magnetic_order": "none"}, "structure": {"cell": {"a": 5.391, "b": 48.69, "c": 4.368}, "sites": [["Cu", "4c", 0, 0.0307, 0.25], ["Cu", "4c", 0, 0.1306, 0.25], ["Cu", "4c", 0, 0.231, 0.25], ["Cu", "4c", 0, 0.3311, 0.25], ["Cu", "4c", 0, 0.4314, 0.25], ["Cu", "8g", 0.2385, 0.9842, 0.25], ["Cu", "8g", 0.2469, 0.5844, 0.25], ["Cu", "8g", 0.248, 0.6844, 0.25], ["Cu", "8g", 0.2485, 0.7843, 0.25], ["Cu", "8g", 0.2482, 0.8842, 0.25], ["Sn", "4c", 0, 0.5335, 0.25], ["Sn", "4c", 0, 0.6337, 0.25], ["Sn", "4c", 0, 0.7334, 0.25], ["Sn", "4c", 0, 0.8333, 0.25], ["Sn", "4c", 0, 0.9331, 0.25]], "relaxed_in": "PBE0", "starting_structure": "a measured one from the Crystallography Open Database", "before_relaxation": {"space_group": "Cmcm", "cell": {"a": 5.52, "b": 47.79, "c": 4.333}, "sites": [["Cu", "4c", 0, 0.0309, 0.25], ["Cu", "4c", 0, 0.1304, 0.25], ["Cu", "4c", 0, 0.2308, 0.25], ["Cu", "4c", 0, 0.3308, 0.25], ["Cu", "4c", 0, 0.4314, 0.25], ["Cu", "8g", 0.2385, 0.984, 0.25], ["Cu", "8g", 0.2466, 0.5841, 0.25], ["Cu", "8g", 0.2474, 0.6843, 0.25], ["Cu", "8g", 0.248, 0.784, 0.25], ["Cu", "8g", 0.2489, 0.8838, 0.25], ["Sn", "4c", 0, 0.5338, 0.25], ["Sn", "4c", 0, 0.6338, 0.25], ["Sn", "4c", 0, 0.7339, 0.25], ["Sn", "4c", 0, 0.8337, 0.25], ["Sn", "4c", 0, 0.9332, 0.25]]}}, "measured": ["Measured at 293 K: a = 5.520 Å, b = 47.790 Å and c = 4.333 Å (Müller and Lidin, Acta Crystallographica B, 2014; COD 2310774). The relaxed volume is 0.3% larger. In the measured cell, the relaxed fractional coordinates put every atom within 0.03 Å of its measured place."], "notes_on_the_results": {"notes": ["Relaxed Cu₃Sn: space group Cmcm, 40 atoms in the primitive cell, 14.33 Å³ per atom, 8.96 g/cm³", "Neighbours: Cu1, Cu2, Cu3, Cu4, Cu7, Cu8, Cu9 and Cu10 have 8 Cu at 2.60 to 2.95 Å and 4 Sn at 2.70 to 2.82 Å [anticuboctahedron]. Cu5 has 8 Cu (6 at 2.67 and 2 at 2.93 Å) and 4 Sn (2 at 2.70 and 2 at 2.77 Å) [anticuboctahedron]. Cu6 has 8 Cu at 2.57 to 2.93 Å and 4 Sn (2 at 2.74, 1 at 2.79 and 1 at 2.80 Å) [anticuboctahedron]. Sn1, Sn2, Sn3, Sn4 and Sn5 have 12 Cu at 2.70 to 2.82 Å [anticuboctahedron]. The shortest Sn–Sn distance is 3.82 Å.", "Formation energy: −0.059 eV per atom, from fcc Cu (space group Fm-3m) and grey Sn (space group Fd-3m).", "Magnetism: no moments. No lower state with moments came from a search in r²SCAN.", "r²SCAN had relaxed the crystal to 14.03 Å³ per atom.", "Band gap (PBE0): none, so it is a metal."]}, "run_times": {"this_calculation": ["The learned potential PET-MAD, first guess at the structure, which DFT may not use (40 atoms): 15 s on 4 vCPUs (Intel Xeon).", "r²SCAN single point, 6 runs (40 atoms): from 14 s (56 k-points, light settings) to 61 s (30 k-points, spin-polarised) on 16 vCPUs, summing to 3.5 min.", "r²SCAN single point (40 atoms, 12 k-points): 90 s on 4 vCPUs (Intel Xeon).", "r²SCAN relaxation, 2 runs (40 atoms, 4 steps): 34 s (70 k-points) and 60 s (196 k-points) on 16 vCPUs (AMD EPYC).", "PBE0 relaxation (40 atoms, 12 k-points, 8 steps): 93 min on 32 vCPUs (Intel Xeon).", "Together these used 51 vCPU-hours."]}}